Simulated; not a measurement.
{"formula": "Sr3Pd4Al2", "space_group": "C2/m", "property": "plasma frequency and Fermi velocity", "method": {"name": "r²SCAN", "program": "The DFT code and BoltzTraP2 26.3.1", "known_error": "In our tests on 28 metals, its plasma frequencies missed the measured ones by 13% in the median and were mostly too high, most of all in the magnets Fe and FeSn, at 1.7 and 2.6 times the measured."}, "notes": ["BoltzTraP2 interpolated the bands from 2101 irreducible k-points. The sums over the Fermi surface are at 300 K, without spin–orbit coupling. The plasma frequency is Drude's, unscreened. All electrons are taken to have one mean free path λ, which isn't calculated. Correlations that make electrons heavier are left out."], "structure": {"cell": {"a": 11.274, "b": 4.294, "c": 8.918, "beta": 100.87}, "sites": [["Sr", "2a", 0, 0, 0], ["Sr", "4i", 0.3797, 0, 0.6157], ["Pd", "4i", 0.0951, 0, 0.6461], ["Pd", "4i", 0.2701, 0, 0.9117], ["Al", "4i", 0.319, 0, 0.2076]], "relaxed_in": "r²SCAN", "starting_structure": "a calculated one from the Alexandria database"}, "values": {"plasma_frequency_eV": 4.06, "rms_fermi_velocity_1e5_m_per_s": 5.7, "resistivity_times_mean_free_path_1e-16_ohm_m2": 18.5, "lowest_plasma_frequency_eV": 2.34, "highest_plasma_frequency_eV": 5.43, "resistivity_times_mean_free_path_along_best_axis_1e-16_ohm_m2": 11.6, "resistivity_times_mean_free_path_along_worst_axis_1e-16_ohm_m2": 41.0}, "ground_state": {"method": "r²SCAN", "program": "dft", "energy_above_hull_meV_per_atom": 8, "magnetic_order": "none"}, "notes_on_the_results": {"notes": ["The plasma frequency is 5.43 eV along b, 3.82 at 18° from the normal to the ab plane and 2.34 at 18° from a, with a root mean square of 4.06. On their own k-mesh, these sums have 0.46 states per eV and atom at the Fermi level.", "The resistivity times λ is 11.6 × 10⁻¹⁶ Ω m² along b, 19.5 at 16° from the normal to the ab plane and 41.0 at 16° from a, with a harmonic mean of 18.5."]}, "run_times": {"this_property": ["r²SCAN single point with band energies, 8 runs (9 atoms, 225 k-points): from 11 s (bands at 112 k-points) to 27 s (bands at 296 k-points) on 16 vCPUs (AMD EPYC), summing to 2.8 min.", "BoltzTraP2, band interpolation and Boltzmann transport, 4 runs (9 atoms, 6 bands): from 3 s (112 irreducible k-points) to 22 s (2,101 irreducible k-points) on 4 vCPUs (AMD EPYC), summing to 37 s.", "Together these used 47 vCPU-minutes."]}}